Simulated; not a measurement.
{"formula": "IrP3", "space_group": "Im-3", "property": "point defect", "of": {"defect": "Si on P's site"}, "method": {"name": "r²SCAN supercell at one k-point, searched from several starting structures in PBEsol, corrected for its size, and set against HSE06's band edges", "program": "VASP 6.6.1, with our DFT code for the band edges and the permittivity, and pydefect 0.10.1 for the correction", "known_error": "Twenty-four acceptors' levels were 0.26 eV from measured ones on average, and mostly too deep; formation energies were 0.5 eV off for Schottky and Frenkel pairs, nearly all in halides, and a like calculation of neutral oxygen vacancies was 0.8 eV off."}, "notes": ["Charges from +1 to −1 were calculated, in a supercell of 64 atoms whose images lie 11.4 Å apart. There, at one mean-value k-point, away from Γ, VASP relaxed six defect structures with PBEsol, and then, with r²SCAN, the best at each charge that the defect held. A relaxation stops, often at its first step in the second functional, once it is predicted to gain under 4 meV more in the first or 8 meV in the second, and that gain is counted. One that runs out of steps may have up to 50 meV left. The size correction (after Kumagai and Oba) uses a static permittivity of 15.9.", "This method can miss carriers that trap themselves on low-spin Co in its oxides, so it may miss one on Ir here, and a shallow level may in truth be deep.", "Only the nearest neighbours are listed, so longer bonds may be left out."], "caution": "The crystal's structure or ground state is in some doubt; see the notes after the results.", "values": {"host_band_gap_eV": 0.72, "stable_charges": [0, -1], "transition_levels": [{"charges": "0/-1", "above_valence_band_eV": 0.01, "below_conduction_band_eV": 0.71, "kind": "shallow acceptor"}], "formation_energy_with_fermi_level_at_valence_band_top_eV": {"0": -0.03, "-1": -0.02}, "formation_energy_with_fermi_level_in_mid_gap_eV": -0.38, "growth_for_these_energies": {"favours_the_defect": "most", "chemical_potentials_from_elements_at_0_K_eV": {"Si": -0.25, "P": -0.5}, "in_equilibrium_with": ["solid IrP₂ from the Materials Project", "solid IrSi₃P₃ from our own calculations"]}}, "structure": {"cell": {"a": 8.043}, "sites": [["Ir", "8c", 0.25, 0.25, 0.25], ["P", "24g", 0, 0.1392, 0.3542]], "relaxed_in": "r²SCAN", "starting_structure": "a calculated one from the Materials Project"}, "ground_state": {"method": "r²SCAN", "program": "our DFT code", "energy_above_hull_meV_per_atom": 0, "magnetic_order": "none"}, "notes_on_the_results": {"notes": ["Aligned by the mean electrostatic potential, HSE06's valence-band top lies 0.25 eV below r²SCAN's, and its conduction-band bottom 0.16 eV above r²SCAN's, whose gap is 0.31 eV with the supercell's settings. These values leave out spin–orbit coupling, which widens the ground state's gap by 0.06 eV. Unless it is said below, a deep level stays put while those edges move, so its depth changes by that edge's shift.", "The level (0/−1) is shallow: no deeper state of its hole was found by a search that began in PBEsol, and a hydrogen-like model with a calculated band mass of 0.16 free-electron masses binds it by under 0.01 eV.", "At a charge of −1, it has 2 P at 2.27 to 2.36 Å and 2 Ir at 2.38 Å, where P had 2 P at 2.24 to 2.35 Å and 2 Ir at 2.35 Å.", "When neutral it costs about nothing, so it mixes freely with the host.", "The remaining notes are on the crystal's structure and ground state.", "In r²SCAN, a gap as narrow as this crystal's is often half the real one, or less."]}, "run_times": {"this_property": ["Our DFT code, r²SCAN single point (16 atoms, 32 k-points): 8 s on 4 vCPUs (AMD EPYC).", "Our DFT code, HSE06 single point with band energies (16 atoms, 4×4×4 k-mesh, bands at 2 k-points): 63 s on 16 vCPUs (AMD EPYC).", "Our DFT code, r²SCAN single point with band energies (16 atoms, 5×5×5 k-mesh, bands at 4 k-points): 10 s on 4 vCPUs (AMD EPYC).", "Our DFT code, r²SCAN DFPT Γ-point phonons, permittivity and Born charges with their ground state (16 atoms, 6×6×6 k-mesh, further k-points of its own for the field's response): 79 s on 16 vCPUs (AMD EPYC).", "pydefect, finite-size charge corrections, 5 runs: 3 s each on 4 vCPUs (AMD EPYC), summing to 15 s.", "Its runs, timed or not, include those on the perfect crystal, and any on an element, but not those behind its hull of competing phases."]}}